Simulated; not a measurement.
{"formula": "MnS", "space_group": "F-43m", "property": "relaxed structure and ground state", "method": {"name": "LAK", "program": "VASP 6.6.1", "in_general": "The crystal is relaxed with density functional theory in VASP, a plane-wave PAW code, using LAK, a meta-GGA functional, with spin. DFT starts from a learned potential's guess (PET-MAD or PET-OMat) where that lies near the starting structure, and from the starting structure too where the guess goes far. A few collinear magnetic orders are tried wherever a moment survives, and the relaxation keeps the starting symmetry unless such an order lowers it. All this is at 0 K, for perfectly ordered crystals, without zero-point energy, spin–orbit coupling, a Hubbard U or long-range dispersion forces. VASP gives the energies, forces and stresses, and our own optimiser moves the atoms and the cell, with the stress corrected for the finite cutoff."}, "values": {"volume_Å3_per_atom": 22.32, "density_g_per_cm3": 3.24, "formation_energy_eV_per_atom": -1.252, "band_gap_eV": 2.57, "least_direct_gap_eV": 2.62, "magnetic_order": "antiferromagnetic", "net_spin_moment_μB_per_formula_unit": 0.0, "largest_atomic_spin_moment_μB": 4.24}, "structure": {"cell": {"a": 5.631}, "sites": [["Mn", "4a", 0, 0, 0], ["S", "4c", 0.25, 0.25, 0.25]], "relaxed_in": "LAK", "starting_structure": "a measured one from the Crystallography Open Database", "before_relaxation": {"space_group": "F-43m", "cell": {"a": 5.6}, "sites": [["Mn", "4a", 0, 0, 0], ["S", "4c", 0.25, 0.25, 0.25]]}}, "measured": ["Measured at an unlisted temperature: a = 5.600 Å (Wyckoff, Crystal Structures, volume 1, 1963; COD 9008854). The relaxed volume is 1.7% larger."], "notes_on_the_results": {"notes": ["Relaxed MnS: space group F-43m, 2 atoms in the primitive cell, 22.32 Å³ per atom, 3.24 g/cm³", "Neighbours: Mn has 4 S at 2.44 Å [MnS₄ tetrahedron]. S has 4 Mn at 2.44 Å. The shortest Mn–Mn distance is 3.98 Å.", "Formation energy: −1.252 eV per atom, from antiferromagnetic δ-Mn (space group Im-3m, not its usual form) and orthorhombic S₈ (space group Fddd).", "Magnetism: antiferromagnetic, with no net moment. Spins are opposed in 2/3 of the Mn–Mn pairs at 3.98 Å and in 1/3 at 5.63 Å. The moments within atomic spheres, whose radii are about 0.4 of each atom's shortest bond and so grow with it, are Mn ±4.24 μB.", "This is the lowest state found from four collinear starts. On the structure relaxed from parallel spins, rougher runs with fewer k-points give the states these energies in meV per Mn, by the share of Mn–Mn pairs that are opposed: this order (2/3 at 4.04 Å and 1/3 at 5.71 Å), −138; 2/3 at 4.04 Å and none at 5.71 Å, −135; half at 4.04 Å and all at 5.71 Å, −103; parallel, 0. With each relaxed and with the full k-points, this state lies 151 meV per Mn below parallel spins.", "This order strains the crystal by up to 0.4%, which is averaged out in the structure above.", "Band gap (LAK): 2.57 eV, indirect. The least direct gap is 2.62 eV. That is in the zone of the magnetic cell, which is 4 times as large as the crystal's primitive cell and folds its bands."]}, "run_times": {"this_calculation": ["VASP, LAK single point, 12 runs (spin-polarised): from 24 s (2 atoms, 5×5×5 k-mesh, light settings) to 7.2 min (8 atoms, 128 k-points) on 4 vCPUs (AMD EPYC), summing to 19 min.", "The learned potential PET-OMat, finite-difference Hessian to precondition DFT's relaxation, 3 runs: from 7 s (4 atoms) to 9 s (2 atoms) on 4 vCPUs (AMD EPYC), summing to 24 s.", "VASP, LAK relaxation, 2 runs (spin-polarised): 1.7 min (2 atoms, 6×6×6 k-mesh, 4 steps) and 2.7 min (4 atoms, 64 k-points, 3 steps) on 4 vCPUs (AMD EPYC).", "VASP, LAK relaxation (8 atoms, 32 k-points, spin-polarised, 3 steps): 5.0 min on 16 vCPUs (AMD EPYC).", "VASP, LAK single point with band energies (8 atoms, 128 k-points, bands at 50 k-points, spin-polarised): 7.3 min on 16 vCPUs (AMD EPYC).", "Together these used 4.9 vCPU-hours."]}}